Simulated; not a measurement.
{"formula": "AgGeTeO6", "space_group": "C2/c", "property": "electric field gradients and quadrupole couplings", "method": {"name": "r²SCAN", "program": "dft", "known_error": "In our tests on 74 crystals, none a known magnet or with a U, 83 quadrupole couplings lay typically 10% from the measured ones, but small ones can be far off, and in four salts with nearly degenerate d orbitals Fe's Mössbauer splittings were mostly 1.6 to 3 times too large."}, "notes": ["The gradients are for atoms at rest. Vzz is the tensor's principal value of largest size. A coupling is the size of eQVzz/h, for the isotope's tabulated quadrupole moment Q (Stone, IAEA, INDC(NDS)-0833, 2021). A site's number counts its element's sites in the structure's order.", "Spin–orbit coupling is left out, which can move the gradients at and beside Te. In our tests it moved some heavy elements' by next to nothing, and Bi's in Bi₂Se₃ by over half.", "The gradients are those of the magnetic state, whose order, uneven filling of the orbitals or slight distortion can give a site a gradient or an asymmetry that the structure's symmetry forbids. Where it makes a site's atoms differ, the largest is given. An NQR line leaves out the hyperfine field of that order, which would split it.", "The remaining notes are on the crystal's structure and ground state.", "r²SCAN can choose the wrong magnetic order, or give one to a crystal that really has none."], "caution": "Some of these results are doubtful; see the notes after them.", "values": {"sites": {"Ag": {"Vzz_1e21_V_per_m2": -13.6, "asymmetry": 0.23}, "Ge": {"Vzz_1e21_V_per_m2": 4.2, "asymmetry": 0.25, "isotope": "73Ge", "quadrupole_coupling_size_MHz": 19.9, "highest_NQR_line_MHz": 3.3}, "Te": {"Vzz_1e21_V_per_m2": -9.2, "asymmetry": 0.63}, "O1": {"Vzz_1e21_V_per_m2": -12.6, "asymmetry": 0.53, "Vzz_axis": "at 83° to its shortest bond (to Ge)", "isotope": "17O", "quadrupole_coupling_size_MHz": 7.77, "highest_NQR_line_MHz": 2.22}, "O2": {"Vzz_1e21_V_per_m2": -11.4, "asymmetry": 0.92, "Vzz_axis": "at 86° to its shortest bond (to Ge)", "isotope": "17O", "quadrupole_coupling_size_MHz": 7.03, "highest_NQR_line_MHz": 1.88}, "O3": {"Vzz_1e21_V_per_m2": -12.2, "asymmetry": 0.37, "Vzz_axis": "at 81° to its shortest bond (to Ge)", "isotope": "17O", "quadrupole_coupling_size_MHz": 7.58, "highest_NQR_line_MHz": 2.22}}}, "structure": {"cell": {"a": 5.027, "b": 8.854, "c": 9.692, "beta": 93.04}, "sites": [["Ag", "4a", 0, 0, 0], ["Ge", "4e", 0, 0.3635, 0.25], ["Te", "4e", 0, 0.6972, 0.25], ["O", "8f", 0.1408, 0.4734, 0.8577], ["O", "8f", 0.1939, 0.2201, 0.3556], ["O", "8f", 0.1968, 0.154, 0.8622]], "relaxed_in": "r²SCAN", "starting_structure": "a calculated one from the Alexandria database"}, "ground_state": {"method": "r²SCAN", "program": "dft", "energy_above_hull_meV_per_atom": 7, "magnetic_order": "antiferromagnetic", "kind_of_order_is_decided_in_this_method": false}, "notes_on_the_results": {"notes": ["By Löwdin's projections, O1's p orbital along the axis of Vzz holds 1.88 electrons, and the two across it 1.57 each on average; O2's p orbital along the axis of Vzz holds 1.87 electrons, and the two across it 1.58 each on average; O3's p orbital along the axis of Vzz holds 1.88 electrons, and the two across it 1.58 each on average. These counts move charge from anions to cations, so they compare only between sites with like neighbours, and to about 0.03 electron. In our tests such counts followed large changes of a gradient, but not always those of about 10%.", "Where the asymmetry is near 1, Vzz's sign and axis say little.", "The remaining notes are on the crystal's structure and ground state.", "The crystal's relaxation began in space group P-31c with 18 atoms in the primitive cell, and didn't keep that symmetry.", "The magnetic order is undecided, since the states that were compared may fill their orbitals differently.", "Against the structure on which the magnetic orders were first compared, the lowest one's relaxation strains the crystal by up to 2.9% and shifts atoms by up to 0.30 Å.", "Without a U, the gap in r²SCAN of a compound with moments on an open d shell can be several times too narrow."]}, "run_times": {"this_property": ["r²SCAN single point with electric field gradients (36 atoms, 300 k-points, spin-polarised): 78 s on 16 vCPUs (AMD EPYC).", "r²SCAN single point (36 atoms, 300 k-points, spin-polarised): 97 s on 16 vCPUs (AMD EPYC).", "Together these used 47 vCPU-minutes."]}}